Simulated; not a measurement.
{"step": "SiI2N(CH3)2* → N(CH3)2* + SiI2*", "face": "TiSi(210)", "about": "Part of a network of reactions for the thermal atomic layer deposition of TiSi on itself. The slab was cut from the crystal at rev-vdW-DF2's lattice (a = 6.520, b = 3.632, c = 4.994 Å), and is 8.2 Å thick, with its lowest 56% of atoms held and Si outermost. In rev-vdW-DF2 it had the lowest surface energy of 38 endings of 9 low-index faces that aren't polar, each in its smallest cell, at chemical potentials midway between those of the film's equilibria with its two neighbouring solids. In rev-vdW-DF2's tests of this slab with Cl, CO and an adatom, a finer k-mesh than the energies' moved an energy of adsorption by up to 0.005 eV (0.3%), a wider cell (where the site was the same) by 0.006 eV (0.4%), and more held layers by 0.03 eV (1.6%), where the percentages are of those energies' mean size.", "method": "Plane-wave PAW DFT in our DFT code. rev-vdW-DF2 made the structures and vibrations, from starts that learned potentials proposed, and r²SCAN+rVV10, optB88-vdW and RPBE are single points on those structures. optB88-vdW is close kin to rev-vdW-DF2, so their agreement shows little, and RPBE has no dispersion, so it binds large fragments too weakly. A star marks what is adsorbed. Each fragment is alone in its cell on a clean face, where a film that grows is crowded and rough. Energies are electronic, with no zero-point energy unless they say so. The slab is Ti32Si32, with its lowest 36 atoms held, in a cell of 0.97 nm² by 25 Å, with a dipole correction. Its k-mesh is 2×2 shifted for structures and 3×3 shifted for energies, which are extrapolated from a Gaussian smearing of 0.2 eV. Each energy had a search for lower electronic states. rev-vdW-DF2's also tested for a magnet, and the other methods have spin only where it found one. Wavenumbers are with the slab held still, so by the reduced mass the stretch of a bond to one of its atoms is too low, by up to about half where that atom is much the lighter. Reactants and products are each at their lowest found, and apart, from runs that aren't among those timed here. Atoms count as bonded within 1.22 times the sum of their covalent radii plus 0.1 Å, and hollows of different stacking aren't told apart.", "search": "The learned potential PET-MAD began 18 scans and 40 guesses with the bonds half made, and refined the lowest, which it also tried at 24 other places. Another learned potential climbed from 32 copies of the lowest tops. DFT tried 3 of the lowest paths, and a lower one may exist. Moves between sites and conformers are taken to be faster than the step. One calculator jumped between all these structures, which is the likely cause of any warning on its trajectory's energy.", "known_errors": ["Against 15 barriers of small molecules on Ru, Rh, Ir and NiAl, derived from measurements (three are those of functionals that match molecular beams, one of them RPBE), the mean absolute error was 0.41 eV (46% of the mean size) in rev-vdW-DF2, 0.50 (55%) in r²SCAN+rVV10, 0.35 (39%) in optB88-vdW and 0.16 (18%) in RPBE. On average rev-vdW-DF2 put the 7 from the gas 0.56 eV (77%) too low, the 5 splittings on the surface 0.29 eV (31%) too low and the 3 recombinations 0.28 eV (22%) too high. In rev-vdW-DF2, 29 differences between them of over 0.2 eV (0.87 on average) were 58% off, and 86% had the right sign. So rev-vdW-DF2 missed our pass mark (0.2 eV and 25%, with differences under 50% off and 85% right in sign). RPBE met it. Trends between faces are barely tested. No measured case had a halogen, a precursor or a large ligand, or was on Mo or a silicide.", "A random 162 steps were searched again on PET-MAD alone, about three times as hard and from another seed. In rev-vdW-DF2 its top was over 0.1 eV lower (about 14% of a typical barrier) in 24, and that much higher in 11. Only 10 of the lower ones were converged saddles that lead to the products, and those were at most 0.5 eV lower.", "As a test of the program alone, VASP made r²SCAN+rVV10 single points on the same structures for 1099 steps of smaller fragments without spin. Its barriers differed from our DFT code's by a mean 0.004 eV (0.6% of their mean size), and by at most 0.03."], "outcome": "The top is a saddle that was converged on DFT's forces, with a negative curvature along its mode. DFT relaxations from its two sides gave the structures before and after it. Those could stop at 0.05 eV/Å, so either may be a shelf and no true minimum.", "top_above_the_reactants_eV": {"r²SCAN+rVV10": 1.51, "optB88-vdW": 1.46, "RPBE": 1.46}, "reaction_energy_eV": {"rev-vdW-DF2": 0.15, "r²SCAN+rVV10": 0.25, "optB88-vdW": 0.26, "RPBE": 0.42, "range": "0.27 eV, 100% of their mean size (0.11 eV without RPBE)", "signs": "agree"}, "rates": {"about": "By transition-state theory, at kT/h over the highest in free energy of the top and the two sides, with no tunnelling, diffusion or count of equivalent paths. Where two fragments meet, a constant is per site, and is to be multiplied by both coverages. The adsorbate's atoms vibrate harmonically on a rigid slab, with imaginary modes and those under 50 cm⁻¹ raised to that, which understates the entropy of what is loosely bound.", "°C": [200, 300, 400], "forward": {"rev-vdW-DF2_zero_point_change_to_the_top_eV": -0.03, "rev-vdW-DF2_prefactor_over_the_top_at_300_°C_per_s": "9.8e+11", "log10_rate_constant_per_s": {"rev-vdW-DF2": [-2.6, 0.0, 1.8], "r²SCAN+rVV10": [-3.8, -1.0, 0.9], "optB88-vdW": [-3.2, -0.6, 1.3], "RPBE": [-3.2, -0.6, 1.3], "range": [1.2, 1.0, 0.9], "range_without_RPBE": [1.2, 1.0, 0.9]}}, "backward": {"rev-vdW-DF2_zero_point_change_to_the_top_eV": -0.02, "rev-vdW-DF2_prefactor_over_the_top_at_300_°C_per_s": "3.2e+12", "log10_rate_constant_per_s": {"rev-vdW-DF2": [-0.5, 1.8, 3.4], "r²SCAN+rVV10": [-0.6, 1.7, 3.3], "optB88-vdW": [0.0, 2.2, 3.7], "RPBE": [1.7, 3.6, 4.9], "range": [2.3, 1.9, 1.6], "range_without_RPBE": [0.6, 0.5, 0.4]}}}, "in_rev-vdW-DF2": {"apart": {"SiI2N(CH3)2*": "Si to 1 Ti; I to 1 Ti (×2)", "N(CH3)2*": "N to 1 Si and 1 Ti", "SiI2*": "I to 1 Ti; Si to 1 Si and 2 Ti; I to 2 Ti"}, "along_the_path": {"before": {"eV_against_the_top_on_the_structures_mesh": -0.53, "parting_N5–Si10_Å": 1.92, "bonded": "N to 1 Si; Si to 1 Si and 1 Ti; I to 2 Ti"}, "top": {"eV_against_the_top_on_the_structures_mesh": 0.0, "parting_N5–Si10_Å": 2.93, "bonded": "N to 1 Si; Si to 1 Si and 1 Ti; I to 2 Ti"}, "after": {"eV_against_the_top_on_the_structures_mesh": -0.06, "parting_N5–Si10_Å": 3.63, "bonded": "C to 1 Ti; N to 1 Si; Si to 1 Si and 1 Ti; I to 2 Ti"}}, "at_the_top": {"bonds_to_the_slab_Å": {"N5–Si(s)": [1.81], "Si10–Ti(s)": [2.41], "Si10–Si(s)": [2.87], "I12–Ti(s)": [2.97, 3.13]}, "own_bonds_Å": {"C1–N5": 1.45, "N5–C6": 1.46, "Si10–I11": 2.52, "Si10–I12": 2.66}, "bader_charge_e": -1.11, "bader_charges_e": {"C1": 0.27, "N5": -1.34, "C6": 0.32, "Si10": 0.48, "I11": -0.43, "I12": -0.42}, "work_function_eV": {"clean": 4.59, "with_it": 4.34}, "d_band_centre_of_the_bonded_atoms_when_clean_eV": 1.03, "largest_move_of_a_slab_atom_Å": 0.21, "wavenumbers_cm-1": "62i 25 29 35 61 78 86 99 116 139 218 236 256 279 298 326 372 506 915 1020 1054 1104 1139 1206 1344 1396 1413 1430 1435 1444 2721 2803 2855 2935 2945 2991", "structure_Å": "C1 0.00 0.00 2.23; H2 0.19 -0.13 3.31; H3 0.61 0.89 1.92; H4 0.39 -0.93 1.74; N5 -1.41 0.16 1.93; C6 -2.01 1.25 2.70; H7 -3.07 1.35 2.44; H8 -1.51 2.22 2.50; H9 -1.93 1.03 3.78; Si10 -3.57 -1.81 1.72; I11 -4.39 -1.51 4.08; I12 -1.67 -3.64 2.06; Si(s) -1.86 -0.08 0.19; Ti(s) -4.11 -1.06 -0.51; Ti(s) -1.16 -2.46 -0.80; Ti(s) -1.77 -5.44 -0.30"}}, "run_times": ["a search for a fragment's poses with the learned potential PET-MAD (76 atoms): 677 s on 16 vCPUs (Intel Xeon).", "a search for a step's saddles with the learned potential PET-MAD (76 atoms): 1,406 s on 16 vCPUs (AMD EPYC).", "rev-vdW-DF2 search for a saddle and its ends in our DFT code, with the learned potential PET-MAD choosing the steps, 2 runs (76 atoms): 515 to 549 s each on 16 vCPUs (AMD EPYC).", "rev-vdW-DF2 relaxation of a slab in our DFT code (64 atoms): 52 s on 16 vCPUs (Intel Xeon).", "rev-vdW-DF2 single point on a slab in our DFT code, with a search for lower electronic states, 3 runs (64 to 76 atoms): 60 to 227 s each on 16 vCPUs (AMD EPYC, Intel Xeon).", "r²SCAN+rVV10 single point on a slab in our DFT code, with a search for lower electronic states, 2 runs (64 to 76 atoms): 126 to 346 s each on 16 vCPUs (AMD EPYC, Intel Xeon).", "optB88-vdW single point on a slab in our DFT code, with a search for lower electronic states, 2 runs (64 to 76 atoms): 72 to 116 s each on 16 vCPUs (Intel Xeon).", "RPBE single point on a slab in our DFT code, with a search for lower electronic states, 2 runs (64 to 76 atoms): 25 to 32 s each on 16 vCPUs (AMD EPYC, Intel Xeon).", "searches for saddles and their ends with a learned potential, and not DFT (76 atoms): 24 s on one shared H100.", "rev-vdW-DF2 force constants of an adsorbate by finite differences in our DFT code, 2 runs (76 atoms): 322 to 521 s each on 16 vCPUs (AMD EPYC)."]}